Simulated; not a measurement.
{"material": "A free film of tetragonal (P4₂/nmc) ZrO2 with (110) faces, 6 layers of cations thick, at its crystal's own lattice, with 1 × (H2O taken up) on each face of the cell", "series": ["A free film of tetragonal (P4₂/nmc) ZrO2 with (110) faces, 6 layers of cations thick, at its crystal's own lattice, with both faces ended alike. What changes is the ending.", "A free film of a compound in the phase tetragonal (P4₂/nmc) with (110) faces, 6 layers of cations thick, at its crystal's own lattice, with 1 × (H2O taken up) on each face of the cell. What changes is the compound.", "A free film of ZrO2 with faces that come from the fluorite cube's {100}, 6 layers of cations thick, at its crystal's own lattice, with 1 × (H2O taken up) on each face of the cell. What changes is the phase and its face.", "A free film of tetragonal (P4₂/nmc) ZrO2 with (110) faces, 6 layers of cations thick, at its crystal's own lattice, with n × (H2O taken up) on each face of the cell. What changes is the number n."], "method": "Plane-wave PAW DFT in VASP 6.6.1, with static nuclei and a 600 eV cutoff, on a neutral periodic film of Zr12O26H4 with 14 Å of vacuum and a dipole correction. It was cut from the crystal's r²SCAN+rVV10 structure (indexed on a cell of 3.595, 3.595 and 5.204 Å at 90.0°, 90.0° and 90.0°), with a face of 5.084 × 5.204 Å at 90.0°. Energies are on a 2×2 k-mesh that is shifted off Γ. Levels are on a 2×2 one with Γ, which can miss a band's edge, and so are HSE06's energies, as differences from r²SCAN+rVV10's. One-shot HSE06 is HSE06's energy and levels on r²SCAN+rVV10's orbitals, without self-consistency. There is no vibrational energy, substrate or electrode. The learned potential PET-MAD, with an electrostatic term of ours, relaxed 453 arrangements of a face on 1 cut of the crystal, with the inside held, and then 48 whole films. It also relaxed 7 starts made from the forms that like films take at another thickness or strain, in a smaller cell or in a like compound. With steps from PET-MAD, r²SCAN+rVV10 relaxed 7 structures, and this is the lowest that keeps the phase. The others ended +0.00, +0.02, -1.20, -1.23, -1.56 and -1.86 eV from it. No larger cell was searched, and no other phase unless this film or a like one fell into it. Every atom was free, with no symmetry. The other functionals' values are single points on that structure and on its crystal's. By our own marks, a film keeps its phase if at most a twentieth of its middle layers' bonds break, as few are new, and as vectors they lie within 0.3 Å of the crystal's on average, and keep 40% of the differences between their lengths. A bond that moves by over 1.2 Å counts as broken.", "known_errors": ["r²SCAN+rVV10's adsorption energies of water, with no vibrations, against 10 heats measured on oxides' powders: 39% off on average (our mark is 25%), and 10 are too large in size; the changes between them are 59% off (mark 50%), and 26 of 33 go the right way. This missed our marks.", "r²SCAN+rVV10's adsorption energies of water and ammonia, with no vibrations, against 6 from thermal desorption off single faces of TiO2 and MgO: 24% off on average (our mark is 25%), and 5 are too large in size; the changes between them are 40% off (mark 50%), and 6 of 6 go the right way. This met our marks.", "r²SCAN+rVV10's surface energies with water, against 7 measured on powders: 62% off on average (our mark is 25%), and 0 are too large in size; the changes between them are 92% off (mark 50%), and 13 of 17 go the right way. This missed our marks.", "The crystals' ionisation energies in HSE06, one-shot or self-consistent, against 9 from photoemission on oxides and GaN: 7% off on average (our mark is 10%), and 3 are too large in size; the changes between them are 71% off (mark 50%), and 24 of 27 go the right way. This missed our marks.", "A search with twice the effort, from another seed, found a lower form, by over 0.02 J/m², in 3 of 34 films with an ending or moved ions that keep their phase. The largest gain was 0.09 J/m², or 8% of their mean surface energy.", "The records give the forms so found, but a film with no such start may have missed as much.", "With hydrogen on the faces, the levels depend on which of several nearly tied arrangements is lowest. In 33 of our first 94 watered films with several forms, those within 0.1 eV of each other differed by over 0.5 eV in the vacuum's step, and by up to 1.9 eV, or 30% of an ionisation energy.", "In PBEsol, Quantum ESPRESSO's energies for each area differ from VASP's by 1.1% on average, in 82 of our bare films.", "On average over the 319 of our bare ZrO2 films that had both, one-shot HSE06 differs from self-consistent HSE06 by 0.2% in the energy for each area, +0.05 eV (+0.6%) in the ionisation energy and +0.12 eV (+2.4%) in the gap."], "doubts": ["Some of these results are doubtful; see the notes after them."], "thickness_at_the_crystal's_density_nm": 1.53, "r²SCAN+rVV10_phase": "Of the 48 bonds that its middle has as cut, it has broken 0, and it has made 0 new. As vectors they lie 0.11 Å from the crystal's, and have 97% of the differences between their lengths. The coordination there is 6.6. So it keeps its phase. It is only metastable, as another film that was found lies 1.86 eV a cell (155 meV per cation) lower in r²SCAN+rVV10, at the same lattice. Of the 48 bonds that that one's middle has as cut, it has broken 6, and it has made 0 new. As vectors they lie 0.77 Å from the crystal's, and have -41% of the differences between their lengths. The coordination there is 6.7. So it has left its phase, as it was cut. Of the compound's crystals that we calculated, each turned and strained to fit, the nearest to its middle is monoclinic (P2₁/c), with the atoms a root-mean-square 0.15 Å off, and the next is non-polar orthorhombic (Pbcn), at 0.31 Å. That is no close fit.", "energies": {"about": "The film's energy over that of its crystal and the gases, for the area of its two faces, so it's their mean. The cell takes up 2 H2O, as free molecules at 0 K.", "surface_energy_J_per_m2": {"r²SCAN+rVV10": 0.936, "r²SCAN": 0.787, "PBEsol": 0.73, "LDA": 0.715, "one-shot HSE06": 0.785, "HSE06": 0.78, "spread_as_percent_of_the_main_value": 24}, "the_compound's_usual_phase": "monoclinic (P2₁/c)", "the_film's_energy_over_that_phase's_crystal_and_the_gases_meV_per_cation": {"r²SCAN+rVV10": 318.6, "r²SCAN": 296.4, "PBEsol": 279.5, "LDA": 251.5, "one-shot HSE06": 312.6, "HSE06": 310.1}, "its_own_crystal's_part_of_that_meV_per_cation": {"r²SCAN+rVV10": 60.9, "r²SCAN": 79.8, "PBEsol": 78.7, "LDA": 54.7, "one-shot HSE06": 96.6, "HSE06": 95.3}, "coverage": "3.78 × (H2O taken up) per nm²", "energy_of_the_change_from_the_bare_film_eV": {"for": "each (H2O taken up)", "r²SCAN+rVV10": -1.982, "r²SCAN": -1.795, "PBEsol": -1.808, "LDA": -2.373, "one-shot HSE06": -1.651, "HSE06": -1.658, "methods_agree_on_the_sign": "yes"}}, "r²SCAN+rVV10_stress": {"about": "The film's stress beyond its crystal's, as the mean of its two faces. It's positive where a face would shrink, and x is along the cell's first axis.", "surface_stress_N_per_m": {"xx": 0.21, "yy": 1.61, "xy": 0.53}}, "levels_eV": {"the_top's_vacuum_over_the_bottom's": {"r²SCAN+rVV10": 0.09, "r²SCAN": 0.09, "PBEsol": 0.08, "LDA": 0.09, "HSE06": 0.09}, "about_the_edges": "Against the vacuum beside each face. The film's own edges are its last filled and first empty levels, wherever in the film they lie. The crystal's edges are those of the bulk, placed by the mean potential at the middle layers' cations, so they leave out surface states and confinement.", "the_film's_own_edges": {"r²SCAN+rVV10": {"top": {"ionisation_energy": 6.84, "electron_affinity": 2.59}, "bottom": {"ionisation_energy": 6.75, "electron_affinity": 2.5}, "gap": 4.25}, "one-shot HSE06": {"top": {"ionisation_energy": 7.6, "electron_affinity": 2.1}, "bottom": {"ionisation_energy": 7.52, "electron_affinity": 2.02}, "gap": 5.5}, "HSE06": {"top": {"ionisation_energy": 7.57, "electron_affinity": 2.2}, "bottom": {"ionisation_energy": 7.48, "electron_affinity": 2.1}, "gap": 5.37}}, "the_crystal's_edges": {"r²SCAN+rVV10": {"top": {"ionisation_energy": 7.2, "electron_affinity": 2.62}, "bottom": {"ionisation_energy": 7.11, "electron_affinity": 2.53}, "gap": 4.58}, "one-shot HSE06": {"top": {"ionisation_energy": 7.92, "electron_affinity": 2.12}, "bottom": {"ionisation_energy": 7.83, "electron_affinity": 2.04}, "gap": 5.79}, "HSE06": {"top": {"ionisation_energy": 7.93, "electron_affinity": 2.23}, "bottom": {"ionisation_energy": 7.84, "electron_affinity": 2.14}, "gap": 5.7}}, "change_in_the_crystal's_ionisation_energy_from_the_bare_film_as_the_faces'_mean": {"r²SCAN+rVV10": -0.94, "one-shot HSE06": -0.95, "HSE06": -0.96, "methods_agree_on_the_sign": "yes"}}, "r²SCAN+rVV10_structure": {"about": "Coordinations are Hoppe's effective ones, with their weighted bond lengths. An anion's charge is Bader's, with its hydrogens'. A face's anions are those down to 1.2 Å under its outer layer of cations.", "space_group_within_0.05_A": "P1", "its_cut_leaves_two_like_faces": true, "the_crystal": {"coordination": 6.7, "bond_A": 2.156, "bader_charge_e": 2.69, "anions": ["8 O on 4 cations at 2.23 Å, -1.34 e"]}, "layers_of_cations_from_the_top": {"coordination": [6.2, 6.8, 6.5, 6.7, 6.5, 6.3], "bond_A": [2.128, 2.168, 2.15, 2.158, 2.15, 2.142], "bader_charge_e": [2.66, 2.69, 2.68, 2.69, 2.68, 2.66]}, "spacings_between_them_A": [2.571, 2.546, 2.544, 2.563, 2.531], "their_changes_from_the_crystal's_percent": [1.2, 0.2, 0.1, 0.8, -0.4], "each_face's_anions_and_any_foreign_ones_inside": {"top": ["1 O on 2 cations at 2.02 Å, -1.25 e", "1 O on 3 cations at 2.16 Å, -1.36 e", "2 OH on 2 cations at 2.19 Å, -0.69 e"], "bottom": ["1 O on 2 cations at 2.04 Å, -1.26 e", "1 O on 3 cations at 2.16 Å, -1.36 e", "2 OH on 2 cations at 2.19 Å, -0.68 e"]}, "cell_A": [[5.084, 0.0, 0.0], [0.0, 5.204, 0.0], [0.0, 0.0, 30.4]], "fractional_positions": {"H": "0.5672 0.9797 0.7696; 0.8905 0.4793 0.7540; 0.5320 0.4246 0.2432; 0.0645 0.0816 0.2304", "O": "0.6455 0.8724 0.7476; 0.1582 0.7376 0.7452; 0.7659 0.3473 0.7443; 0.2128 0.2975 0.6830; 0.7375 0.7177 0.6697; 0.2311 0.7953 0.6628; 0.7370 0.2125 0.6600; 0.2317 0.1991 0.5904; 0.7572 0.7816 0.5846; 0.2498 0.6907 0.5818; 0.7489 0.2886 0.5799; 0.2534 0.2900 0.5021; 0.2517 0.7994 0.5004; 0.7592 0.1873 0.4985; 0.7499 0.6968 0.4984; 0.2637 0.6916 0.4199; 0.7462 0.3065 0.4177; 0.2494 0.2019 0.4164; 0.7447 0.7973 0.4111; 0.2284 0.7900 0.3390; 0.7393 0.2177 0.3360; 0.2489 0.2913 0.3311; 0.7160 0.7203 0.3194; 0.2696 0.7032 0.2572; 0.6690 0.3100 0.2541; 0.1574 0.1805 0.2520", "Zr": "0.4504 0.5689 0.7126; 0.9578 0.0016 0.7079; 0.9916 0.4890 0.6278; 0.5046 0.9853 0.6235; 0.0037 0.9981 0.5429; 0.5054 0.5008 0.5409; 0.0103 0.4914 0.4591; 0.5012 0.9920 0.4573; 0.9895 0.0223 0.3754; 0.5069 0.5109 0.3724; 0.4484 0.0024 0.2923; 0.0049 0.4942 0.2890"}}, "notes_on_the_results": {"doubts": ["Any faces with which it leaves its phase are passed over, so its faces needn't be those that it has at other thicknesses.", "The bare film that its change counts from is only metastable, 0.54 J/m² over one that has left the phase, in r²SCAN+rVV10.", "No barrier towards the lower film was calculated, so this one may only rest on a shoulder on the way there."]}, "run_times": ["a crystal's r²SCAN+rVV10 relaxation in VASP, with steps from PET-MAD, 10 runs (12 to 24 atoms): 274 to 1,537 s each on 16 vCPUs (AMD EPYC, Intel Xeon).", "a search of the faces with the learned potential PET-MAD, 5 runs (36 to 42 atoms): 169 to 454 s each on 16 vCPUs (AMD EPYC, Intel Xeon).", "a film's r²SCAN+rVV10 relaxation in VASP, with steps from PET-MAD, 12 runs (36 to 42 atoms): 340 to 2,212 s each on 16 vCPUs (AMD EPYC, Intel Xeon).", "relaxations with the learned potential PET-MAD, 7 runs (36 to 42 atoms): 43 to 82 s each on 8 vCPUs (AMD EPYC, Intel Xeon).", "a film's single points in VASP, in r²SCAN+rVV10, r²SCAN, PBEsol and the LDA, with Bader's charges by critic2, 2 runs (36 to 42 atoms): 605 to 801 s each on 16 vCPUs (AMD EPYC).", "a film's one-shot HSE06 single point in VASP, after one in r²SCAN+rVV10, 2 runs (36 to 42 atoms): 319 to 418 s each on 16 vCPUs (AMD EPYC).", "a film's HSE06 single point in VASP, after one in r²SCAN+rVV10, 2 runs (36 to 42 atoms): 2,322 to 2,732 s each on 32 vCPUs (AMD EPYC).", "a crystal's single points in VASP, in r²SCAN+rVV10, r²SCAN, PBEsol and the LDA, with Bader's charges by critic2 (12 atoms): 221 s on 8 vCPUs (AMD EPYC).", "a crystal's one-shot HSE06 single point in VASP, after one in r²SCAN+rVV10, 3 runs (12 atoms): 158 to 197 s each on 8 vCPUs (AMD EPYC).", "a crystal's HSE06 single point in VASP, after one in r²SCAN+rVV10 (12 atoms): 736 s on 16 vCPUs (AMD EPYC).", "a crystal's single points in VASP, in r²SCAN+rVV10, r²SCAN, PBEsol and the LDA, with Bader's charges by critic2, 2 runs (12 atoms): 155 to 179 s each on 16 vCPUs (AMD EPYC).", "a crystal's HSE06 single point in VASP, after one in r²SCAN+rVV10, 2 runs (12 atoms): 952 to 1,148 s each on 32 vCPUs (AMD EPYC).", "a molecule's r²SCAN+rVV10 relaxation in VASP, and its single points in the other functionals (3 atoms): 457 s on 16 vCPUs (AMD EPYC).", "a crystal's r²SCAN+rVV10 relaxation in VASP, with steps from PET-MAD, 2 runs (12 atoms): 330 to 446 s each on 8 vCPUs (Intel Xeon)."]}